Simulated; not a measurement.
{"molecule": "Me2S", "what": "How dimethyl sulfide ionises, takes up an electron and breaks into ions, in the gas", "formula": "C2H6S", "smiles": "CSC", "about": "Each species is calculated as one molecule in vacuum, in its lowest form found. Molecules are chosen to fill series, and some have never been made.", "series": ["The ions of sulfides and their oxides, in the gas", "Ions by the loss of CH3 from sulfides and their oxides, in the gas", "Ions by the loss of H from sulfides and their oxides, in the gas"], "method": {"program": "PySCF 2.15.1, with density fitting. Our own code converges most of its orbitals, by direct minimisation, moves the atoms, and does some of its sums in a faster order.", "structures": "Relaxed in ωB97X-D3(BJ) and def2-TZVP (def2-SVP on C and H past 12 atoms), with core potentials beyond Kr, and with diffuse s and p functions for an anion. Differences of its forces gave the harmonic vibrations. Hirshfeld's charges and spins rest on spherical, spin-restricted Hartree–Fock atoms in their ground configurations, with fractional fillings.", "search": "A neutral's shapes, conformers and spins were searched with the learned potential OrbMol-v2, and then with DFT. Each ion was relaxed in its likely spins, first in def2-SVP, from the neutral's structure, from forms that the potential proposed and, with up to 8 atoms, from stretched and bent ones. SMe⁺ also started with a hydrogen moved on to the radical's N, O or S. An ion is given in the lowest form that any start reached, even if its bonds changed. Other isomers weren't searched for, and may lie lower.", "energies": "Differences of single points on those structures, with all electrons and scalar relativity (X2C), in x2c-TZVPPall with diffuse s, p and d functions (on H, x2c-TZVPall with a diffuse s). Each electronic state is the lowest found in ωB97X-D3(BJ), and the other methods start from it. Open shells are unrestricted, and so is a singlet where that was found to lower it. The main method is ωB97M-V, whose VV10 term is added after convergence, and B2GP-PLYP is a double hybrid. Each species has the spin that is lowest in ωB97M-V, unless all three other functionals put another lower. PBE0, and r²SCAN more so, tend to spread a hole or an extra electron too widely, which makes such ions too stable. An anion counts only if it holds its electron, in ωB97M-V and at its own structure, since the energy of one that doesn't depends on the basis.", "CCSD(T)": "On BHandHLYP's determinant of the same state, in x2c-QZVPPall with diffuse s to f functions (on H, x2c-TZVPPall with diffuse s and p). The empty orbitals are cut to the natural ones with fillings over about 10⁻⁴, and MP2 adds the rest. The valence is correlated, with the outer core of groups 1 to 12 and the filled d shell of groups 13 and 14. It isn't extrapolated to a complete basis.", "shared_terms": "Every method's value includes the same spin–orbit shift, from two-component X2C with Boettger's screening, in a split-valence basis, with 30% exact and 70% non-collinear Slater exchange, whose spin part is scaled where a transition metal's spin would otherwise change. In tests that scaling itself lowered a state by up to 0.14 eV (2% of an ionisation energy), and which states had it isn't recorded. The shift can also miss much of a degenerate level's lowering, which matters most in small radicals of heavy metals. Adiabatic values and thresholds are for 0 K, with the same unscaled zero-point energies. Vertical ones have none. An affinity is positive where the anion lies below the neutral.", "neutrals_whose_search_was_refined_in_PBE0-D3(BJ)_in_dft": ["Me2S", "SMe", "CH3"]}, "checks_against_measurements": ["On 58 measured vertical ionisation energies of main-group molecules (all closed-shell, and mostly halides, hydrides and organics), ωB97M-V is off by a mean of 0.14 eV (1.3%), which passes the limit of 3% that was set beforehand, as do its trends. Its mean signed error is -0.7%, and its largest is 0.64 eV. Its differences between related molecules are 8% off, and 123 of the 123 that are clearly not zero have the right sign. The other methods' mean errors are PBE0-D3(BJ) 2.6% on 58, r²SCAN-D4 3.9% on 58, B2GP-PLYP-D3(BJ) 1.5% on 58, CCSD(T) 0.8% on 57.", "On 34 measured adiabatic ionisation energies of main-group molecules (mostly small hydrides, halides and alkyls, and none of Ga, In, Sn or Zn), ωB97M-V is off by a mean of 0.16 eV (1.6%), which passes the limit of 3% that was set beforehand, as do its trends. Its mean signed error is -1.5%, and its largest is 0.49 eV. Its differences between related molecules are 6% off, and 62 of the 63 that are clearly not zero have the right sign. The other methods' mean errors are PBE0-D3(BJ) 2.0% on 52, r²SCAN-D4 2.6% on 52, B2GP-PLYP-D3(BJ) 1.4% on 52, CCSD(T) 0.7% on 52. Cases that ωB97M-V was probably fitted to don't count for it.", "On 16 measured thresholds of dissociative ionisation (of halomethanes, three hydrides and three carbonyls), ωB97M-V is off by a mean of 0.25 eV (2.1%), which passes the limit of 3% that was set beforehand, as do its trends. It had no case like this one, so this counts as unchecked.", "Vertical affinities and the other thresholds have no check of their own."], "check_of_the_search": "120 of these molecules, of up to 25 atoms, were drawn at random and calculated again from other starts, with twice the search. Of 63 main-group ones, 59 kept their ionisation energies and adiabatic affinity within 0.05 eV (about 0.5% of an ionisation energy), and in 1 a value changed by over 0.2 eV or only one search found the ion. Of 57 with a transition metal, 54 kept their ionisation energies and adiabatic affinity within 0.05 eV (about 0.5% of an ionisation energy), and in none a value changed by over 0.2 eV or only one search found the ion.", "check_in_a_second_code": "Psi4 1.11 repeated ωB97M-V's single points for 56 small molecules drawn at random, from its own first guess and with no search for the electronic state. Of 99 adiabatic ionisation energies and affinities, 88 agree within 0.02 eV (about 0.2% of an ionisation energy, or 1% of an affinity), and 9 differ by over 0.1 eV. In 8 of those Psi4's total energies are the higher, as they would be if it stopped in a higher state. The median difference is 0.3 meV. ", "ionisation": {"vertical_ionisation_energy": {"eV": {"ωB97M-V": 8.67, "PBE0-D3(BJ)": 8.55, "r²SCAN-D4": 8.48, "B2GP-PLYP-D3(BJ)": 8.62, "CCSD(T)": 8.74}, "agreement": "They agree on its sign, and span 0.26 eV (3% of ωB97M-V's).", "of_which_eV": {"spin–orbit": 0.0}}, "adiabatic_ionisation_energy": {"eV": {"ωB97M-V": 8.57, "PBE0-D3(BJ)": 8.44, "r²SCAN-D4": 8.38, "B2GP-PLYP-D3(BJ)": 8.52, "CCSD(T)": 8.65}, "agreement": "They agree on its sign, and span 0.27 eV (3% of ωB97M-V's).", "of_which_eV": {"zero-point": -0.04, "spin–orbit": 0.0}}, "the_ion's_relaxation_from_the_neutral's_structure_in_ωB97M-V_eV": -0.06, "the_orbital_that_is_emptied_in_ωB97M-V": {"percent_on": {"S 3p": 88, "H 1s": 10}, "rms_radius_Å": 1.5, "without_that_electron_it_is_a": "doublet"}}, "attachment": {"notes": ["At the neutral's structure, Me2S⁻ isn't bound in these calculations, so no vertical affinity is given.", "No form of Me2S⁻ was found that holds its electron and lies less than 1 eV above Me2S, in ωB97X-D3(BJ) and without zero-point energy."]}, "breaking": {"a_threshold_is": "The least energy that an electron has to bring, for two parts at rest in their lowest forms. An ion can appear later than that, since no barrier or rate of breaking is calculated, and attachment happens only at the molecule's resonances, which aren't calculated either. A negative threshold means that the step gives out energy. To break a bond into neutrals or an ion pair, an electron usually has to excite the molecule first, which can take several eV more than the energy given. Only the breaks that are listed were calculated, and another, such as one within a ligand or the loss of H2 or HX, may need less.", "breaks": [{"parts": [{"species": "SMe", "name": "methanethiyl radical", "spins": {"SMe": "doublet", "SMe⁺": "singlet", "SMe⁻": "singlet"}, "in_ωB97M-V_eV": {"adiabatic ionisation energy, to SMe⁺ (rearranged)": 7.86, "adiabatic electron affinity": 1.8}, "notes": ["SMe⁺ has 1 stretched or broken C–H bond (2.25 Å) and 1 new S–H contact at a bonding distance (1.35 Å).", "In the search's def2-SVP, the lowest form with the neutral's bonds is a triplet 1.2 eV higher, which may not be a minimum."]}, {"species": "CH3", "name": "methyl radical", "spins": {"CH3": "doublet", "CH3⁺": "singlet", "CH3⁻": "singlet"}, "in_ωB97M-V_eV": {"adiabatic ionisation energy": 9.74, "adiabatic electron affinity": 0.05}}], "thresholds": [{"bond dissociation energy at 0 K": "Me2S → SMe + CH3", "eV": {"ωB97M-V": 3.11, "PBE0-D3(BJ)": 3.04, "r²SCAN-D4": 2.85, "B2GP-PLYP-D3(BJ)": 2.98, "CCSD(T)": 3.07}, "agreement": "They agree on its sign, and span 0.26 eV (8% of ωB97M-V's).", "of_which_eV": {"zero-point": -0.29, "spin–orbit": -0.01}}, {"dissociative ionisation": "e⁻ + Me2S → SMe⁺ (rearranged) + CH3 + 2 e⁻", "eV": {"ωB97M-V": 10.97, "PBE0-D3(BJ)": 11.04, "r²SCAN-D4": 10.83, "B2GP-PLYP-D3(BJ)": 10.89, "CCSD(T)": 10.95}, "agreement": "They agree on its sign, and span 0.21 eV (2% of ωB97M-V's).", "of_which_eV": {"zero-point": -0.3, "spin–orbit": 0.0}, "dissociation_energy_of_Me2S⁺_into_these_in_ωB97M-V_eV": 2.4}, {"dissociative ionisation": "e⁻ + Me2S → SMe + CH3⁺ + 2 e⁻", "eV": {"ωB97M-V": 12.85, "PBE0-D3(BJ)": 13.03, "r²SCAN-D4": 13.0, "B2GP-PLYP-D3(BJ)": 12.76, "CCSD(T)": 12.88}, "agreement": "They agree on its sign, and span 0.27 eV (2% of ωB97M-V's).", "of_which_eV": {"zero-point": -0.25, "spin–orbit": -0.01}, "dissociation_energy_of_Me2S⁺_into_these_in_ωB97M-V_eV": 4.28}, {"dissociative attachment": "e⁻ + Me2S → SMe⁻ + CH3", "eV": {"ωB97M-V": 1.32, "PBE0-D3(BJ)": 1.35, "r²SCAN-D4": 1.15, "B2GP-PLYP-D3(BJ)": 1.26, "CCSD(T)": 1.27}, "agreement": "They agree on its sign, and span 0.20 eV (15% of ωB97M-V's).", "of_which_eV": {"zero-point": -0.28, "spin–orbit": 0.0}}, {"dissociative attachment": "e⁻ + Me2S → SMe + CH3⁻", "eV": {"ωB97M-V": 3.06, "PBE0-D3(BJ)": 3.11, "r²SCAN-D4": 2.98, "B2GP-PLYP-D3(BJ)": 3.03, "CCSD(T)": 3.02}, "agreement": "They agree on its sign, and span 0.13 eV (4% of ωB97M-V's).", "of_which_eV": {"zero-point": -0.32, "spin–orbit": -0.01}}, {"ion pair": "e⁻ + Me2S → SMe⁺ (rearranged) + CH3⁻ + e⁻", "eV": {"ωB97M-V": 10.92, "PBE0-D3(BJ)": 11.12, "r²SCAN-D4": 10.96, "B2GP-PLYP-D3(BJ)": 10.94, "CCSD(T)": 10.89}, "agreement": "They agree on its sign, and span 0.23 eV (2% of ωB97M-V's).", "of_which_eV": {"zero-point": -0.33, "spin–orbit": 0.0}}]}, {"parts": [{"species": "CH3SCH2", "spins": {"CH3SCH2": "doublet", "CH3SCH2⁺": "singlet", "CH3SCH2⁻": "singlet"}, "in_ωB97M-V_eV": {"adiabatic ionisation energy": 6.96, "adiabatic electron affinity, to CH3SCH2⁻ (rearranged)": 2.24}, "notes": ["CH3SCH2⁻ has 1 stretched or broken S–C bond (2.80 Å) and 1 new C–C contact at a bonding distance (1.53 Å).", "In the search's def2-SVP, the lowest form with the neutral's bonds is a singlet 2.3 eV higher, which may not be a minimum."]}, {"species": "H", "name": "hydrogen atom", "spins": {"H": "doublet", "H⁺": "singlet", "H⁻": "singlet"}, "in_ωB97M-V_eV": {"adiabatic ionisation energy": 13.45, "adiabatic electron affinity": 0.76}}], "thresholds": [{"bond dissociation energy at 0 K": "Me2S → CH3SCH2 + H", "eV": {"ωB97M-V": 3.95, "PBE0-D3(BJ)": 3.8, "r²SCAN-D4": 3.74, "B2GP-PLYP-D3(BJ)": 3.88, "CCSD(T)": 3.97}, "agreement": "They agree on its sign, and span 0.23 eV (6% of ωB97M-V's).", "of_which_eV": {"zero-point": -0.4, "spin–orbit": 0.0}}, {"dissociative ionisation": "e⁻ + Me2S → CH3SCH2⁺ + H + 2 e⁻", "eV": {"ωB97M-V": 10.91, "PBE0-D3(BJ)": 10.9, "r²SCAN-D4": 10.86, "B2GP-PLYP-D3(BJ)": 10.83, "CCSD(T)": 10.93}, "agreement": "They agree on its sign, and span 0.10 eV (1% of ωB97M-V's).", "of_which_eV": {"zero-point": -0.31, "spin–orbit": 0.0}, "dissociation_energy_of_Me2S⁺_into_these_in_ωB97M-V_eV": 2.34}, {"dissociative ionisation": "e⁻ + Me2S → CH3SCH2 + H⁺ + 2 e⁻", "eV": {"ωB97M-V": 17.4, "PBE0-D3(BJ)": 17.44, "r²SCAN-D4": 17.34, "B2GP-PLYP-D3(BJ)": 17.45, "CCSD(T)": 17.57}, "agreement": "They agree on its sign, and span 0.23 eV (1% of ωB97M-V's).", "of_which_eV": {"zero-point": -0.4, "spin–orbit": 0.0}, "dissociation_energy_of_Me2S⁺_into_these_in_ωB97M-V_eV": 8.83}, {"dissociative attachment": "e⁻ + Me2S → CH3SCH2⁻ (rearranged) + H", "eV": {"ωB97M-V": 1.71, "PBE0-D3(BJ)": 1.7, "r²SCAN-D4": 1.7, "B2GP-PLYP-D3(BJ)": 1.67, "CCSD(T)": 1.68}, "agreement": "They agree on its sign, and span 0.04 eV (2% of ωB97M-V's).", "of_which_eV": {"zero-point": -0.3, "spin–orbit": 0.0}}, {"dissociative attachment": "e⁻ + Me2S → CH3SCH2 + H⁻", "eV": {"ωB97M-V": 3.19, "PBE0-D3(BJ)": 3.22, "r²SCAN-D4": 3.06, "B2GP-PLYP-D3(BJ)": 3.37, "CCSD(T)": 3.25}, "agreement": "They agree on its sign, and span 0.31 eV (10% of ωB97M-V's).", "of_which_eV": {"zero-point": -0.4, "spin–orbit": 0.0}}, {"ion pair": "e⁻ + Me2S → CH3SCH2⁺ + H⁻ + e⁻", "eV": {"ωB97M-V": 10.14, "PBE0-D3(BJ)": 10.31, "r²SCAN-D4": 10.18, "B2GP-PLYP-D3(BJ)": 10.33, "CCSD(T)": 10.21}, "agreement": "They agree on its sign, and span 0.19 eV (2% of ωB97M-V's).", "of_which_eV": {"zero-point": -0.31, "spin–orbit": 0.0}}]}], "notes": ["In ωB97M-V the lowest dissociative ionisation here is e⁻ + Me2S → CH3SCH2⁺ + H + 2 e⁻, at 10.91 eV. Another is lower in r²SCAN-D4.", "In ωB97M-V the lowest dissociative attachment here is e⁻ + Me2S → SMe⁻ + CH3, at 1.32 eV. It's the lowest in the other methods too."]}, "structures": [{"species": "Me2S", "spin": "singlet", "in_ωB97X-D3(BJ)": {"parts": [{"part": "CH3", "count": 2, "distances_Å": {"C–H": [1.091, 1.092, 1.092]}, "Hirshfeld_charge_e": 0.02}, {"part": "S", "count": 1, "distances_Å": {"C–S": [1.798, 1.798]}, "Hirshfeld_charge_e": -0.04}], "zero_point_energy_eV": 2.079, "atoms_Å": "C 0.000 0.000 0.000; S -1.380 0.390 1.084; C -2.725 0.247 -0.101; H 0.076 0.723 -0.814; H 0.910 0.049 0.599; H -0.096 -1.007 -0.411; H -2.781 -0.763 -0.511; H -2.610 0.967 -0.914; H -3.653 0.463 0.430"}}, {"species": "Me2S⁺", "spin": "doublet", "⟨S²⟩_in_ωB97M-V": 0.75, "starts_relaxed": {"by the learned potential": 26, "by DFT": 2}, "in_ωB97X-D3(BJ)": {"parts": [{"part": "CH3", "count": 2, "distances_Å": {"C–H": [1.089, 1.095, 1.095]}, "Hirshfeld_charge_e": 0.26, "Hirshfeld_spin": 0.1}, {"part": "S", "count": 1, "distances_Å": {"C–S": [1.77, 1.77]}, "Hirshfeld_charge_e": 0.48, "Hirshfeld_spin": 0.8}], "zero_point_energy_eV": 2.038, "atoms_Å": "C 0.000 0.000 0.000; S -1.357 -1.120 -0.195; C -2.770 -0.105 0.131; H -0.020 0.407 1.016; H -0.111 0.818 -0.719; H 0.922 -0.552 -0.180; H -2.691 0.295 1.147; H -2.783 0.724 -0.584; H -3.660 -0.724 0.025"}}], "run_times": ["ωB97X-D3(BJ) relaxations of a neutral species, with its vibrations, and its single points in four functionals and with spin–orbit coupling, and its ions at that structure, its Hartree–Fock orbitals and its dipole in small fields, in PySCF, 5 runs (1 to 9 atoms): 6 to 237 s each on 4 vCPUs (AMD EPYC).", "CCSD(T) in a quadruple-zeta basis, in PySCF, 14 runs (1 to 9 atoms): 4 to 144 s each on 4 vCPUs (AMD EPYC).", "search over the ions' shapes, conformers and spins, with the learned potential OrbMol-v2, 4 runs (4 to 9 atoms): 24 to 49 s each on 4 vCPUs (AMD EPYC).", "ωB97X-D3(BJ) relaxations of a cation, with its vibrations, and its single points in four functionals and with spin–orbit coupling, in PySCF, 5 runs (1 to 9 atoms): 4 to 219 s each on 4 vCPUs (AMD EPYC).", "ωB97X-D3(BJ) relaxations of an anion, in PySCF (9 atoms): 109 s on 4 vCPUs (AMD EPYC).", "ωB97X-D3(BJ) relaxations of an anion, with its vibrations, and its single points in four functionals and with spin–orbit coupling, in PySCF, 4 runs (1 to 8 atoms): 4 to 415 s each on 4 vCPUs (AMD EPYC).", "search over shapes, conformers and spins, with the learned potential OrbMol-v2 (8 atoms): 22 s on 4 vCPUs (AMD EPYC)."]}